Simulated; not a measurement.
{"material": "GaN with Gd on 8.33% of the cation sites, as a (0001) film at +1% biaxial strain", "wanted": "its permittivity, stiffness and piezoelectric constants", "series": ["GaN with 4 X on cation sites, in a cell of 48 formula units, as a film at +1% strain: the element X changes", "GaN with 4 Gd on cation sites, in a cell of 48 formula units, as a film: the strain changes", "GaN with n Gd on cation sites, in a cell of 48 formula units, as a film at +1% strain: the number n changes"], "method": "Plane-wave PAW DFT in our DFT code, at 0 K, in a neutral periodic cell of 48 formula units, Ga44Gd4N48, with a smooth cutoff centred at 570 eV (510 in HSE06). Structures were searched with the learned potential PET-MAD, and relaxed on the forces of r²SCAN+rVV10. The cations are in one fixed quasi-random arrangement. The film is a bulk cell with no surfaces, whose plane is held at this strain from the same composition's stress-free wurtzite phase (positive is tensile). Its height is free. The 4f shell of Gd is held in the core. Values in r²SCAN, PBEsol and LDA are each relaxed again in that functional, on its own lattice. Gaps are between the last filled and the first empty level on four k-points that include Γ, after a search for lower electronic states, and HSE06's are on the r²SCAN+rVV10 structures. Optical permittivities and Born charges are by perturbation theory, on k-points that our DFT code refines. The ions' harmonic response, the stiffness and the Berry phases are by finite differences on a shifted 2×2×2 k-mesh.", "definitions": "Permittivities are relative and at fixed strain, stiffnesses are at fixed field, and piezoelectric constants are the proper ones. All are those of one domain, with no part from moving walls, hopping defects or a change of phase. Axis 3 is c, from a cation to the anion that it bonds along c, and the tensors are averaged about it. d33f = e33/C33 and e31f = e31 − e33·C13/C33 are a clamped film's, kt² = e33²/(e33² + ε₀·ε33·C33), and the sound speed is the longitudinal one at open circuit. Stiffnesses are the slopes of the stress in the strained state, and C13 is that of σ3. The effective polar frequency is that at which one vibration with all the Born charges' strength would give the ions' part of the permittivity. The shifts are means along axis 3, for a field or a strain along it, and linearity is tested only there. Coordinations are Hoppe's effective ones.", "known_errors": ["Mean errors of r²SCAN+rVV10 against measurements at room temperature, with marks that were set beforehand: undoped wurtzites' stiffness, 5% on 15 values (mark 10%); undoped wurtzites' piezoelectric constants, 17% on 6 values (mark 20%); undoped wurtzites' static permittivity, 8% on 5 values (mark 15%); d33 in wurtzite alloys other than AlScN, 57% on 4 values (mark 30%), which misses; their gain in d33, 37% on 6 changes with doping (mark 50%); wurtzites' optical permittivity, 12% on 11 values (mark 10%) and 37% on 5 changes with doping (mark 50%), which misses.", "For GaN alone, the sizes were off by these amounts: static permittivity +0 to +1% (2 values); stiffness −2 to +5% (5 values); optical permittivity +1% (1 value).", "Most alloys' measured values are films' or resonators', and laboratories differ by up to about half, so that error may not all be the method's. Strained films, GaN's piezoelectric constants and hosts other than AlN, GaN and ZnO weren't checked against measurements.", "Against denser k-meshes, in three alloys, the semilocal permittivities, stiffnesses and e33 moved by 0.2% at most, and the shears' e by under 2%.", "In 8 polar cells VASP, along our DFT code's patterns of shifts, differed on average by 12.6% in the ions' part of ε33, 1.2% in e33 and 0.3% in C33.", "In 12 nitride alloys, the standard deviation between two or three quasi-random arrangements was 0 to 8% in e33, 1 to 12% in d33f and 0 to 5% in ε33."], "phases": {"wurtzite": {"static_permittivity_33": {"r²SCAN+rVV10": 11.84, "r²SCAN": 11.93, "PBEsol": 12.58, "LDA": 12.09}, "static_permittivity_11": {"r²SCAN+rVV10": 10.52, "r²SCAN": 10.6, "PBEsol": 11.11, "LDA": 10.7}, "optical_permittivity_33": {"r²SCAN+rVV10": 5.8, "r²SCAN": 5.79, "PBEsol": 6.34, "LDA": 6.14}, "optical_permittivity_11": {"r²SCAN+rVV10": 5.73, "r²SCAN": 5.72, "PBEsol": 6.24, "LDA": 6.05}, "e33_C_per_m2": {"r²SCAN+rVV10": 1.2, "r²SCAN": 1.13, "PBEsol": 1.19, "LDA": 1.26}, "e31_C_per_m2": {"r²SCAN+rVV10": -0.41, "r²SCAN": -0.37, "PBEsol": -0.4, "LDA": -0.44}, "e15_C_per_m2": {"r²SCAN+rVV10": -0.26, "r²SCAN": -0.23, "PBEsol": -0.24, "LDA": -0.27}, "d33f_pm_per_V": {"r²SCAN+rVV10": 3.74, "r²SCAN": 3.57, "PBEsol": 3.95, "LDA": 3.91}, "e31f_C_per_m2": {"r²SCAN+rVV10": -0.8, "r²SCAN": -0.73, "PBEsol": -0.79, "LDA": -0.86}, "thickness_coupling_kt2_percent": {"r²SCAN+rVV10": 4.1, "r²SCAN": 3.7, "PBEsol": 4.0, "LDA": 4.4}, "C33_GPa": {"r²SCAN+rVV10": 321, "r²SCAN": 317, "PBEsol": 301, "LDA": 322}, "C11_GPa": {"r²SCAN+rVV10": 305, "r²SCAN": 302, "PBEsol": 289, "LDA": 308}, "C12_GPa": {"r²SCAN+rVV10": 123, "r²SCAN": 118, "PBEsol": 115, "LDA": 125}, "C13_GPa": {"r²SCAN+rVV10": 103, "r²SCAN": 100, "PBEsol": 98, "LDA": 106}, "C44_GPa": {"r²SCAN+rVV10": 88, "r²SCAN": 88, "PBEsol": 83, "LDA": 87}, "sound_speed_along_c_km_per_s": {"r²SCAN+rVV10": 7.28, "r²SCAN": 7.25, "PBEsol": 7.07, "LDA": 7.22}, "gap_eV": {"r²SCAN+rVV10": 2.18, "r²SCAN": 2.17, "PBEsol": 1.74, "LDA": 1.96, "HSE06": 3.03}, "lattice_constants_A": {"r²SCAN+rVV10": [3.267, 5.186], "r²SCAN": [3.275, 5.199], "PBEsol": [3.272, 5.194], "LDA": [3.241, 5.147]}, "what_explains_them_in_r²SCAN+rVV10": {"c_over_a": 1.587, "mean_u": 0.3822, "least_and_most_buckling_of_a_column_A": [0.45, 0.66], "volume_per_cation_site_A3": 23.97, "density_g_per_cm3": 6.305, "by_element": {"Ga": {"coordination": 4.0, "bond_A": 1.962, "bader_charge_e": 1.65, "born_charge_11_33_e": [2.68, 2.79], "shift_against_N_pm_per_MV_per_cm": 0.26, "shift_against_N_pm_per_percent_of_strain": 0.85}, "Gd": {"coordination": 4.1, "bond_A": 2.241, "bader_charge_e": 1.91, "born_charge_11_33_e": [3.16, 3.52], "shift_against_N_pm_per_MV_per_cm": 0.49, "shift_against_N_pm_per_percent_of_strain": 3.1}, "N": {"coordination": 3.8, "bond_A": 1.97, "bader_charge_e": -1.67, "born_charge_11_33_e": [-2.72, -2.85]}}, "mean_stress_in_the_plane_GPa": 3.7, "effective_polar_frequency_11_33_per_cm": [519, 484], "ions'_part_of_the_permittivity_33": {"linear": 6.04, "between fields of ±1 MV/cm": 6.04}, "with_the_ions_clamped": {"e33_C_per_m2": -0.84, "C33_GPa": 410}, "ions'_part_of_e33_C_per_m2": {"linear": 2.04, "between strains of ±0.5%": 2.04}}}}, "changes": {"from": "GaN with Gd on 8.33% of the cation sites, as a (0001) film at 0% biaxial strain", "the wurtzite phase's static permittivity along c": {"r²SCAN+rVV10": 0.23, "r²SCAN": 0.22, "PBEsol": 0.27, "LDA": 0.26, "methods_agree_on_the_sign": "yes"}, "the wurtzite phase's e33, in C/m²": {"r²SCAN+rVV10": 0.16, "r²SCAN": 0.15, "PBEsol": 0.17, "LDA": 0.17, "methods_agree_on_the_sign": "yes"}, "the wurtzite phase's d33 with its plane clamped, in pm/V": {"r²SCAN+rVV10": 0.63, "r²SCAN": 0.63, "PBEsol": 0.71, "LDA": 0.67, "methods_agree_on_the_sign": "yes"}, "the wurtzite phase's thickness coupling kt², in %": {"r²SCAN+rVV10": 1.0, "r²SCAN": 1.0, "PBEsol": 1.0, "LDA": 1.1, "methods_agree_on_the_sign": "yes"}, "the wurtzite phase's C33, in GPa": {"r²SCAN+rVV10": -15, "r²SCAN": -15, "PBEsol": -15, "LDA": -16, "methods_agree_on_the_sign": "yes"}}, "r²SCAN+rVV10_structure_of_the_wurtzite_phase": {"cell_A": [[9.802, 0.0, 0.0], [0.0, 11.318, 0.0], [0.0, 0.0, 10.373]], "fractional_positions": {"Ga": "0.9990 0.0024 0.0002; 0.1649 0.2505 0.9986; 0.0016 0.1668 0.2512; 0.1563 0.4144 0.2465; 0.9933 0.9996 0.5011; 0.1594 0.2520 0.5011; 0.9997 0.1673 0.7498; 0.1628 0.4190 0.7539; 0.9981 0.5007 0.0001; 0.1641 0.7495 0.0001; 0.0030 0.6675 0.2510; 0.1583 0.9155 0.2460; 0.9925 0.4979 0.5016; 0.1576 0.7543 0.5013; 0.0005 0.6653 0.7498; 0.1622 0.9161 0.7566; 0.3319 0.0003 0.0036; 0.5004 0.2467 0.0052; 0.3292 0.1731 0.2473; 0.5078 0.4064 0.2506; 0.5073 0.2437 0.4961; 0.3306 0.1598 0.7541; 0.3311 0.5017 0.0108; 0.4948 0.7533 0.9944; 0.3281 0.6806 0.2483; 0.5023 0.9207 0.2454; 0.5068 0.7540 0.5068; 0.3269 0.6706 0.7522; 0.5008 0.9172 0.7551; 0.6688 0.0004 0.9996; 0.8342 0.2486 0.0003; 0.6706 0.1633 0.2500; 0.8367 0.4094 0.2512; 0.6755 0.9971 0.5000; 0.8337 0.2484 0.5001; 0.6691 0.1584 0.7494; 0.8395 0.4156 0.7518; 0.6689 0.4945 0.0018; 0.8401 0.7540 0.9973; 0.8394 0.9212 0.2502; 0.6790 0.4993 0.5043; 0.8353 0.7505 0.5054; 0.6727 0.6703 0.7534; 0.8364 0.9174 0.7510", "Gd": "0.3332 0.9994 0.4903; 0.5001 0.4114 0.7466; 0.3285 0.5045 0.4757; 0.6664 0.6690 0.2427", "N": "0.0004 0.0054 0.1877; 0.1636 0.2514 0.1860; 0.9982 0.1636 0.4412; 0.1378 0.4071 0.4314; 0.0003 0.0019 0.6912; 0.1674 0.2507 0.6924; 0.9999 0.1672 0.9385; 0.1661 0.4178 0.9449; 0.9956 0.5019 0.1882; 0.1625 0.7505 0.1872; 0.9976 0.6629 0.4416; 0.1403 0.9102 0.4315; 0.0001 0.4993 0.6912; 0.1622 0.7536 0.6913; 0.0007 0.6654 0.9380; 0.1645 0.9166 0.9458; 0.3295 0.0035 0.1983; 0.5016 0.2428 0.1922; 0.3305 0.1916 0.4323; 0.5257 0.4070 0.4431; 0.3294 0.9942 0.7073; 0.4996 0.2213 0.6819; 0.3325 0.1671 0.9439; 0.4960 0.4157 0.9620; 0.3332 0.5022 0.2071; 0.4794 0.7638 0.1779; 0.3331 0.6998 0.4352; 0.5266 0.9089 0.4313; 0.3140 0.5107 0.6921; 0.4999 0.7501 0.6973; 0.3303 0.6664 0.9419; 0.5007 0.9202 0.9428; 0.6706 0.9995 0.1875; 0.8363 0.2457 0.1898; 0.6724 0.1609 0.4384; 0.8345 0.4128 0.4398; 0.6698 0.9943 0.6903; 0.8322 0.2490 0.6902; 0.6671 0.1668 0.9396; 0.8349 0.4141 0.9401; 0.6712 0.4786 0.1867; 0.8559 0.7627 0.1831; 0.6691 0.6650 0.4587; 0.8351 0.9139 0.4399; 0.6886 0.5093 0.6913; 0.8378 0.7531 0.6944; 0.6679 0.6669 0.9484; 0.8346 0.9191 0.9389"}}, "run_times": ["one phase's search with PET-MAD, and its r²SCAN+rVV10 relaxations in our DFT code (96 atoms): 164 s on 4 vCPUs (AMD EPYC).", "one phase's search with PET-MAD, and its r²SCAN+rVV10 relaxations in our DFT code (96 atoms): 156 s on 8 vCPUs (AMD EPYC).", "one phase's r²SCAN+rVV10 relaxations in our DFT code as a clamped film, with starts and steps from PET-MAD (96 atoms): 258 s on 8 vCPUs (Intel Xeon).", "r²SCAN+rVV10 relaxations and responses to fields and strains, for 1 phase, in our DFT code (96 atoms): 10,519 s on 16 vCPUs (Intel Xeon).", "the phases relaxed again in r²SCAN, in our DFT code, with steps from PET-MAD (96 atoms): 97 s on 8 vCPUs (AMD EPYC).", "r²SCAN relaxations and responses to fields and strains, for 1 phase, in our DFT code (96 atoms): 86 s on one H100.", "the phases relaxed again in PBEsol, in our DFT code, with steps from PET-MAD (96 atoms): 65 s on 8 vCPUs (AMD EPYC).", "PBEsol relaxations and responses to fields and strains, for 1 phase, in our DFT code (96 atoms): 76 s on one H100.", "the phases relaxed again in LDA, in our DFT code, with steps from PET-MAD (96 atoms): 66 s on 8 vCPUs (AMD EPYC 9755).", "LDA relaxations and responses to fields and strains, for 1 phase, in our DFT code (96 atoms): 67 s on one H100.", "HSE06 single points in our DFT code, with a search for lower electronic states (96 atoms): 519 s on 16 vCPUs (Intel Xeon)."]}